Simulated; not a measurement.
{"formula": "Rb3TaCl7", "space_group": "P4/mbm", "property": "magnetic ground state among collinear orders", "method": {"name": "r²SCAN+rVV10", "program": "dft", "known_error": "On insulators without a U in our tests, it told rightly whether a magnet has a net moment or is an antiferromagnet in 124 of 135, missed measured ordered moments by 0.4 μB on average, and gave an order to 9 of 22 that really have none. Its competing phases and elements may have used any of our builds. Put on one zero, their energies agreed within 0.13 meV per atom in nine of ten, but about one magnetic run in fifty ended in another state."}, "notes": ["The moments are spins alone, and a site's is that within a sphere whose radius is about 0.4 of its atom's shortest bond. That holds only a third to three quarters of a 4d or 5d ion's spin.", "The values with spin–orbit coupling rest on a further run, with no atom moved and the spins started along c. All the others leave it out.", "Without a U, the gap in r²SCAN+rVV10 of a compound with moments on an open d shell can be several times too narrow.", "The magnetic orders were compared without spin–orbit coupling, which is strong on Ta, and can change which is lowest."], "caution": "Some of these results are doubtful; see the notes after them.", "structure": {"cell": {"a": 9.824, "c": 6.845}, "sites": [["Rb", "2a", 0, 0, 0], ["Rb", "4h", 0.1763, 0.6763, 0.5], ["Ta", "2d", 0, 0.5, 0], ["Cl", "2b", 0, 0, 0.5], ["Cl", "4g", 0.1738, 0.6738, 0], ["Cl", "8k", 0.3787, 0.8787, 0.2485]], "relaxed_in": "r²SCAN+rVV10", "starting_structure": "a calculated one from the Alexandria database"}, "values": {"magnetic_order": "ferromagnetic", "kind_of_order_is_decided_in_this_method": false, "net_moment_μB_per_formula_unit": 1.0, "magnetisation_T": 0.035, "site_moments_μB": {"Ta": 0.54}, "with_spin_orbit": {"sizes_of_spin_moments_μB": {"Ta": 0.51}, "net_spin_moment_μB_per_formula_unit": 0.95}, "without_it_on_the_same_k_points": {"sizes_of_spin_moments_μB": {"Ta": 0.54}, "net_spin_moment_μB_per_formula_unit": 1.0}, "list_of_orders": [{"order": "spins opposed in all of the Ta–Ta pairs at 6.84 Å and none at 6.95 Å", "energy_meV_per_magnetic_atom": -0.5}, {"order": "spins opposed in all of the Ta–Ta pairs at 6.84 Å and half at 6.95 Å", "energy_meV_per_magnetic_atom": -0.5}, {"order": "spins opposed in all of the Ta–Ta pairs at 6.84 Å and all at 6.95 Å", "energy_meV_per_magnetic_atom": -0.4}, {"order": "parallel spins", "energy_meV_per_magnetic_atom": 0}]}, "ground_state": {"method": "r²SCAN+rVV10", "program": "dft", "energy_above_hull_meV_per_atom": 46}, "notes_on_the_results": {"notes": ["By their coarse meshes of k-points, the list's energies can be several meV off.", "The lowest orders that were compared lie within 1 meV per magnetic atom of each other, so in this method the crystal would order only below about 10 K, if at all, unless other pairs of spins couple more strongly.", "The magnetic order is undecided, since the lowest states are too close to rank with confidence. One of them has opposed spins and no net moment, and the values are for another.", "No state is clearly lower than this one, of those found from seven collinear starts. The list's distances and energies, per Ta, are from rougher runs with fewer k-points, on the structure relaxed from parallel spins. With the full k-points, and relaxed only where that promised a gain, the best other state lies 0.5 meV per Ta lower. That is so slight that parallel spins are shown by convention. The gap depends on the order: in r²SCAN+rVV10 and on the same k-points, another state, with opposed spins and no net moment, has a gap that is 0.16 eV wider. The list leaves out further states, from +0.1 up."]}}